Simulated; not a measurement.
{"formula": "NiSc2SnO6", "space_group": "R3", "property": "band gap and magnetic moments under pressure", "method": {"name": "r²SCAN+U (U = 2.4 eV on Ni), from cells of slightly less and more volume with the shape and atoms relaxed, at 0 K", "program": "dft", "known_error": "In our tests of r²SCAN on nine mostly stiff crystals without moments, the gap's dE/d ln V was on average 1.0 eV from the measured one and its dE/dP 7 meV per GPa, though a soft crystal's error per GPa can be many times that, and those tests say nothing of a magnet's slopes."}, "notes": ["The slopes leave out spin–orbit coupling, which can change them.", "The remaining notes are on the crystal's structure and ground state.", "In our tests on oxides of divalent Mn or Ni, the gap in r²SCAN with a U was mostly too narrow, by up to 1.8 eV.", "r²SCAN+U can choose the wrong magnetic order, or give one to a crystal that really has none."], "values": {"gap_slope_with_pressure_meV_per_GPa": 20.6, "gap_slope_with_log_volume_eV": -3.76, "least_direct_gap_slope_with_log_volume_eV": -3.73, "log_moment_slope_with_log_volume": 0.01, "hydrostatic_bulk_modulus_GPa": 183}, "structure": {"cell": {"a": 5.283, "c": 14.205}, "sites": [["Ni", "3a", 0, 0, 0], ["Sc", "3a", 0, 0, 0.2093], ["Sc", "3a", 0, 0, 0.7071], ["Sn", "3a", 0, 0, 0.4995], ["O", "9b", 0.0036, 0.7041, 0.6002], ["O", "9b", 0.0086, 0.3076, 0.1015]], "relaxed_in": "r²SCAN+U (U = 2.4 eV on Ni)", "starting_structure": "a calculated one from the Alexandria database"}, "ground_state": {"method": "r²SCAN+U", "program": "dft", "energy_above_hull_meV_per_atom": 59, "band_gap_eV": 3.87, "band_gap_with_spin_orbit_eV": 3.87, "magnetic_order": "antiferromagnetic"}, "notes_on_the_results": {"notes": ["With 2% less and more volume (steps of 0.02 in ln V), and the shape and atoms relaxed, in the same magnetic order, the pressure changes by +3.80 and −3.50 GPa, which is a bulk modulus of 183 GPa. Each 1% of volume changes a by 0.28% and c by 0.44%.", "The r²SCAN+U gap changes by +73 meV when squeezed and by −78 meV when stretched, so dE/d ln V is −3.76 eV and dE/dP is 20.6 meV per GPa.", "The least direct gap changes by +72 meV when squeezed and by −78 meV when stretched, so its dE/d ln V is −3.73 eV and its dE/dP is 20.4 meV per GPa.", "The integral of the spin density's size, which is 0.20 μB per atom, changes by −0.02% when squeezed and by +0.02% when stretched, so d ln m/d ln V is 0.01."]}, "run_times": {"this_property": ["r²SCAN+U relaxation in a fixed cell, 5 runs (20 atoms, 196 k-points, spin-polarised): from 24 s (2 steps) to 38 s (4 steps) on 16 vCPUs (AMD EPYC), summing to 2.6 min.", "r²SCAN+U single point with band energies, 3 runs (20 atoms, 196 k-points, bands at 28 k-points, spin-polarised): 19 to 21 s each on 16 vCPUs (AMD EPYC), summing to 59 s.", "Together these used 58 vCPU-minutes."]}}